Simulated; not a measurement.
{"formula": "BeP2", "space_group": "P2_1/c", "property": "Seebeck coefficient against doping and temperature", "of": {"carriers": "holes"}, "method": {"name": "Boltzmann equation at a constant relaxation time, on HSE06's bands with spin–orbit coupling, as our own script fitted them to its levels and r²SCAN's", "program": "The DFT code and BoltzTraP2 26.3.1", "known_error": "In our only tests with gaps over 1 eV in r²SCAN, on three oxides and TiCoSb, whose gaps reach 2.2 eV, it fell short of all 14 measured coefficients, typically by a third. Our checks add no k-points between the lines that a note describes, so a value can occasionally be off by several times what they show, above all where many bands cross near an edge, as in a supercell."}, "notes": ["Each mass is that of one parabolic band with as many holes and the same conductivity or Seebeck coefficient.", "While one sign of carrier conducts, the coefficient depends on how the relaxation time changes with energy, and not on its length. The second set of values has scattering in proportion to the density of states, which in doped crystals missed measurements by more, nearly always falling short, and sometimes had the wrong sign.", "The highest power factor is sought among the dopings of 10¹⁷ to 10²¹ per cm³ that give the coefficient the carriers' own sign, and leave the Fermi level within 0.5 eV of the gap.", "Doping only moves the Fermi level in the static crystal's bands, which is crude at 10²¹ per cm³. Phonon drag and polarons are left out, and whether the crystal can be so doped or so heated isn't calculated.", "The remaining notes are on the crystal's structure and ground state.", "The gap in r²SCAN is typically 20 to 30% too narrow, by our tests."], "caution": "Some of these results are doubtful; see the notes after them.", "values": {"net_doping_per_cm3": [1e+18, 1e+19, 1e+20, 1e+21], "seebeck_coefficient_microvolt_per_K": {"300 K": [516, 319, 134, 27], "600 K": [594, 396, 203, 58], "900 K": [643, 445, 250, 89]}, "seebeck_coefficient_with_scattering_by_density_of_states_microvolt_per_K": {"300 K": [475, 281, 108, -5], "600 K": [556, 358, 166, 7], "900 K": [597, 399, 204, 31]}, "seebeck_coefficient_by_axis_microvolt_per_K": {"best conducting": {"300 K": [517, 320, 135, 26], "600 K": [595, 397, 204, 58], "900 K": [643, 445, 250, 90]}, "second": {"300 K": [513, 316, 130, 21], "600 K": [588, 390, 197, 42], "900 K": [632, 434, 238, 67]}, "third": {"300 K": [null, null, null, 53], "600 K": [null, null, 232, 103], "900 K": [688, 490, 298, 139]}}, "conductivity_over_relaxation_time_1e18_per_ohm_m_s": {"300 K": [0.061, 0.61, 5.8, 41], "600 K": [0.055, 0.55, 5.3, 39], "900 K": [0.049, 0.49, 4.8, 36]}, "conductivity_over_relaxation_time_by_axis_1e18_per_ohm_m_s": {"best conducting": {"300 K": [0.13, 1.3, 13, 89], "600 K": [0.12, 1.2, 12, 85], "900 K": [0.11, 1.1, 11, 79]}, "second": {"300 K": [0.043, 0.43, 4.1, 26], "600 K": [0.038, 0.38, 3.6, 23], "900 K": [0.032, 0.32, 3.1, 21]}, "third": {"300 K": [null, null, null, 7.6], "600 K": [null, null, 0.65, 7.7], "900 K": [0.0068, 0.068, 0.69, 7.8]}}, "undoped_seebeck_coefficient_microvolt_per_K": {"900 K": 0}, "undoped_seebeck_coefficient_with_scattering_by_density_of_states_microvolt_per_K": {"900 K": 18}, "undoped_seebeck_coefficient_by_axis_microvolt_per_K": {"best conducting": {"900 K": -23}, "second": {"900 K": 235}, "third": {"900 K": -373}}, "undoped_conductivity_over_relaxation_time_1e18_per_ohm_m_s": {"900 K": 0.00026}, "undoped_conductivity_over_relaxation_time_by_axis_1e18_per_ohm_m_s": {"best conducting": {"900 K": 0.00058}, "second": {"900 K": 0.00014}, "third": {"900 K": 5.3e-05}}, "undoped_carriers_of_each_sign_per_cm3": {"900 K": 2600000000000000.0}, "fermi_level_below_the_valence_band_top_eV": {"300 K": [-0.09, -0.03, 0.05, 0.29], "600 K": [-0.24, -0.12, 0.02, 0.27], "900 K": [-0.4, -0.22, -0.03, 0.25]}, "conductivity_mass_in_electron_masses": {"300 K": [0.46, 0.46, 0.48, 0.69], "600 K": [0.51, 0.51, 0.53, 0.73], "900 K": [0.57, 0.57, 0.59, 0.79]}, "seebeck_mass_in_electron_masses": {"300 K": [1.2, 1.2, 1.1, 0.89], "600 K": [1.1, 1.1, 1.1, 0.99], "900 K": [1.1, 1.1, 1.0, 1.1]}, "highest_power_factor_over_relaxation_time_1e10_W_per_m_K2_s": {"300 K": 11, "600 K": 23, "900 K": 36}, "doping_at_that_power_factor_per_cm3": {"300 K": 7e+19, "600 K": 2e+20, "900 K": 3e+20}, "seebeck_coefficient_at_that_power_factor_microvolt_per_K": {"300 K": 157, "600 K": 161, "900 K": 163}, "gap_of_these_bands_eV": 1.73}, "structure": {"cell": {"a": 8.202, "b": 6.884, "c": 7.078, "beta": 102.45}, "sites": [["Be", "4e", 0.0906, 0.2495, 0.3974], ["Be", "4e", 0.3876, 0.5944, 0.2224], ["P", "4e", 0.057, 0.7464, 0.8894], ["P", "4e", 0.2367, 0.5129, 0.4303], ["P", "4e", 0.24, 0.5105, 0.9386], ["P", "4e", 0.3889, 0.5808, 0.7213]], "relaxed_in": "r²SCAN", "starting_structure": "a guess, made by putting other elements into another crystal's structure, and relaxing or resizing it with learned potentials"}, "ground_state": {"method": "r²SCAN", "program": "dft", "energy_above_hull_meV_per_atom": 0, "magnetic_order": "none"}, "notes_on_the_results": {"notes": ["The bands are r²SCAN's, corrected by a fit to HSE06's own levels at 38 k-points. Near the edges the fit misses a point that is left out of it by about 3 meV, on average.", "The bands have a gap of 1.73 eV, against a gap of 1.23 eV in r²SCAN with spin–orbit coupling.", "Within 0.3 eV of their top, the valence bands have maxima at a point near k = (0, 0.35, 0) (2 valleys) and at Γ (one valley, 0.30 eV lower). Here k is in the reciprocal axes of the conventional cell. Valleys with a barrier of under 15 meV between them count as one. Where two bands cross, the interpolation can make the crossing look like a valley.", "The sums count the calculated bands' states within 1.2 eV of the band edges, with BoltzTraP2's limit on the Fermi function's argument (fd._FD_XMAX) set to 60. For the second set, our script finds the mean squared velocity at each energy in bins of 0.005 meV, on up to eight randomly shifted k-meshes.", "BoltzTraP2 interpolated the bands from 773 k-points that symmetry leaves distinct, and misses further points near the edges by about 1 meV. The crystal's lattice planes lie up to 8.0 Å apart, so each k-point near a band edge was put on a line of 12 across the zone, at right angles to those planes. As a check, the sums were repeated with lines of half as many, and with a Fourier series that is smoother from one line to the next, each time with other random shifts. That changes the given tables of Seebeck coefficients and conductivities by 4% or less, with a coefficient's size taken as at least 86 μV/K and at most 500. Any that it changes by over 5%, or doesn't give, is null, as is an axis's coefficient wherever its conductivity is. So is any mass or power factor that rests on one, or itself changes by over 10%, or whose best doping isn't settled.", "The undoped values hang on the gap, and the coefficient above all on the assumption that electrons and holes have the same relaxation time. At 900 K they hold only for a perfect crystal, since a real one's defects can outnumber so few carriers. At 300 and 600 K so few carriers cross the gap that they aren't given.", "The values without an axis are for grains of all orientations side by side. In so low a symmetry the axes are the conductivity's principal ones, which are found anew at each doping and temperature. It can conduct under 5% as well along the third as it does at best, so the coefficient there is of little use."]}, "run_times": {"this_property": ["r²SCAN+SOC single point with band energies, 7 runs (24 atoms, 24 k-points): from 19 s (bands at 6 k-points) to 2.9 min (bands at 128 k-points) on 16 vCPUs (Intel Xeon), summing to 8.5 min.", "Gaussian-process model of a hybrid's correction to the bands, 3 runs: 1 to 2 s each on 4 vCPUs (AMD EPYC), summing to 4 s.", "HSE06+SOC single point with band energies, 2 runs (24 atoms, 12 k-points, light settings): 2.6 min (bands at 14 k-points) and 3.2 min (bands at 18 k-points) on 16 vCPUs (Intel Xeon).", "r²SCAN+SOC single point with band energies, 3 runs (24 atoms, 24 k-points): from 65 s to 2.2 min (both of those: bands at 118 k-points) on 16 vCPUs (Intel Xeon), summing to 5.0 min.", "BoltzTraP2, band interpolation and Boltzmann transport, 3 runs (24 atoms, 10 bands): from 10 s (773 irreducible k-points) to 15 s (569 irreducible k-points) on 4 vCPUs (AMD EPYC), summing to 38 s.", "BoltzTraP2, band interpolation and search for valleys (24 atoms, 10 bands, 424 irreducible k-points): 4 s on 4 vCPUs (AMD EPYC).", "Together these used 5.2 vCPU-hours."]}}